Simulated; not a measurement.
{"formula": "Ti4TaNi5Sn5", "space_group": "R3m", "property": "relaxed structure and formation energy", "method": {"name": "r²SCAN", "program": "dft", "known_error": "On alloys and other crystals with few anions or none in our tests, it missed measured formation enthalpies by 0.05 eV per atom and volumes by 1.5% on average. Its competing phases and elements may have used any of our builds. Put on one zero, their energies agreed within 0.13 meV per atom in nine of ten, but about one magnetic run in fifty ended in another state."}, "notes": ["A learned potential took the relaxation's first steps, and DFT finished it. No distortion of lower symmetry was looked for, except any that an order of spins or orbitals brings, so the crystal may be unstable against one.", "The values with spin–orbit coupling rest on a further run, with no atom moved. All the others leave it out.", "The hull is built from a list of measured and predicted phases of these elements, in the same method. Most of those were relaxed by a learned potential and then loosely by DFT, which in a few left the potential's cell as it was.", "In our tests the cohesive energies of 22 transition metals missed by 0.4 eV per atom on average, and a compound carries its elements' errors in proportion.", "The states at the Fermi level are averaged over about 0.1 eV.", "A label such as Ti1 counts that element's sites, in the structure's order.", "Our list of phases has no other structure of this formula, so none was compared.", "r²SCAN puts grey tin, the reference for Sn, about 0.1 eV per atom too far below white tin, the metal (against the real difference in Mehl et al., arXiv:2010.07168). So a metal's formation energy can be about 0.1 eV too high for each Sn atom, as our fit to measured intermetallics also finds, with a wide scatter. That changes its energy above the hull only where elemental Sn is a competing phase."], "structure": {"cell": {"a": 4.182, "c": 51.255}, "sites": [["Ti", "3a", 0, 0, 0], ["Ti", "3a", 0, 0, 0.1986], ["Ti", "3a", 0, 0, 0.3993], ["Ti", "3a", 0, 0, 0.799], ["Ta", "3a", 0, 0, 0.5997], ["Ni", "3a", 0, 0, 0.0492], ["Ni", "3a", 0, 0, 0.2501], ["Ni", "3a", 0, 0, 0.4491], ["Ni", "3a", 0, 0, 0.6492], ["Ni", "3a", 0, 0, 0.8491], ["Sn", "3a", 0, 0, 0.0992], ["Sn", "3a", 0, 0, 0.3005], ["Sn", "3a", 0, 0, 0.4989], ["Sn", "3a", 0, 0, 0.6995], ["Sn", "3a", 0, 0, 0.8986]], "relaxed_in": "r²SCAN", "before_relaxation": {"source": "a guess, made by putting other elements into another crystal's structure, and relaxing or resizing it with learned potentials", "space_group": "R3m", "cell": {"a": 4.182, "c": 51.296}, "sites": [["Ti", "3a", 0, 0, 0], ["Ti", "3a", 0, 0, 0.1975], ["Ti", "3a", 0, 0, 0.3989], ["Ti", "3a", 0, 0, 0.7983], ["Ta", "3a", 0, 0, 0.5995], ["Ni", "3a", 0, 0, 0.0486], ["Ni", "3a", 0, 0, 0.2499], ["Ni", "3a", 0, 0, 0.4485], ["Ni", "3a", 0, 0, 0.6486], ["Ni", "3a", 0, 0, 0.8488], ["Sn", "3a", 0, 0, 0.0986], ["Sn", "3a", 0, 0, 0.3002], ["Sn", "3a", 0, 0, 0.4982], ["Sn", "3a", 0, 0, 0.6991], ["Sn", "3a", 0, 0, 0.8982]]}}, "values": {"formation_energy_eV_per_atom": -0.497, "energy_above_hull_meV_per_atom": 14, "cohesive_energy_eV_per_atom": 4.91, "band_gap_eV": 0.0, "states_at_fermi_level_per_eV_per_atom": 0.29, "unenhanced_sommerfeld_coefficient_mJ_per_K2_per_mol_of_atoms": 0.69, "density_g_per_cm3": 8.08, "volume_Å3_per_atom": 17.25, "magnetic_order": "none", "formation_energy_with_spin_orbit_eV_per_atom": -0.496, "band_gap_with_spin_orbit_eV": 0.0, "states_at_fermi_level_with_spin_orbit_per_eV_per_atom": 0.3, "dimensions_of_bonding": 3, "is_polar": true, "nearest_neighbours_Å": {"Ti–Ni": 2.52, "Ni–Sn": 2.54, "Ta–Ni": 2.54}, "neighbours": {"Ti1, Ti2, Ti3 and Ti4": "4 Ni at 2.52 to 2.64 Å and 6 Sn at 2.94 to 2.96 Å", "Ta": "4 Ni (1 at 2.54 and 3 at 2.55 Å) and 6 Sn (3 at 2.98 and 3 at 2.99 Å)", "Ni1, Ni3 and Ni5": "4 Ti at 2.52 to 2.56 Å and 4 Sn at 2.54 to 2.56 Å", "Ni2": "3 Ta at 2.55 Å, 4 Sn (1 at 2.58 and 3 at 2.59 Å) and 1 Ti at 2.64 Å", "Ni4": "1 Ta at 2.54 Å, 4 Sn (3 at 2.54 and 1 at 2.58 Å) and 3 Ti at 2.57 Å", "Sn1, Sn3 and Sn4": "4 Ni at 2.55 to 2.58 Å and 6 Ti at 2.94 to 2.95 Å", "Sn2": "4 Ni (3 at 2.54 and 1 at 2.58 Å), 3 Ti at 2.94 Å and 3 Ta at 2.98 Å", "Sn5": "4 Ni (1 at 2.54 and 3 at 2.59 Å), 3 Ti at 2.96 Å and 3 Ta at 2.99 Å"}, "lowest_mixture_of_other_formulas": [{"formula": "TiNiSn", "space_group": "F-43m", "share_of_atoms": 0.8, "formation_energy_eV_per_atom": -0.581, "structure_is_from": "the Materials Project"}, {"formula": "Ta4Ni5Sn5", "space_group": "I-4", "share_of_atoms": 0.18, "formation_energy_eV_per_atom": -0.241, "structure_is_from": "OQMD"}, {"formula": "Ta13Sn3", "space_group": "Pmmm", "share_of_atoms": 0.013, "formation_energy_eV_per_atom": -0.091, "structure_is_from": "our own calculations"}, {"formula": "Ta2Ni", "space_group": "I4/mcm", "share_of_atoms": 0.007, "formation_energy_eV_per_atom": -0.253, "structure_is_from": "the Materials Project"}], "energy_above_that_mixture_meV_per_atom": 14}, "notes_on_the_results": {"notes": ["The formation energy is relative to ω-Ti (lower in r²SCAN than its usual form), bcc Ta, ferromagnetic fcc Ni and grey Sn.", "The relaxed crystal is itself among the listed phases, one built by analogy with a form of ScTi₄Ni₅Sn₅.", "No lower state came from starting with parallel spins.", "Its Fermi level lies about 0.4 eV above a gap of about 0.4 eV, with 1 electron between them for every 15 atoms."]}, "run_times": {"relaxation_and_ground_state": ["The learned potential PET-OMat, first guess at the structure, which DFT may not use (15 atoms): 8 s on 4 vCPUs (Intel Xeon).", "r²SCAN single point, 3 runs (15 atoms): from 19 s (169 k-points, light settings) to 35 s (361 k-points) on 4 vCPUs (AMD EPYC), summing to 76 s.", "r²SCAN single point, 2 runs (15 atoms, 169 k-points, spin-polarised, light settings): 14 s each on 16 vCPUs (AMD EPYC).", "r²SCAN relaxation (15 atoms, 196 k-points, 5 steps): 19 s on 16 vCPUs (AMD EPYC).", "r²SCAN single point with band energies (15 atoms, 200 k-points, bands at 111 k-points): 22 s on 16 vCPUs (AMD EPYC).", "r²SCAN single point with density of states (15 atoms, 100 k-points, 800-point k-mesh for the density of states): 16 s on 16 vCPUs (AMD EPYC).", "r²SCAN+SOC single point with density of states (15 atoms, 100 k-points, 800-point k-mesh for the density of states): 52 s on 16 vCPUs (AMD EPYC).", "Together these used 42 vCPU-minutes."]}}